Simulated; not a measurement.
{"formula": "Y4CoGa", "space_group": "C2/c", "property": "orbital make-up of the electronic states", "method": {"name": "r²SCAN, with Löwdin's projections of the states", "program": "our DFT code", "known_error": "In our tests on 61 crystals, our DFT code and VASP agreed within 0.05 eV on a centre and 1 point on a share nine times in ten, but another choice of orbitals often changes a share by 10 to 60% of itself, and typically moves a centre by 0.1 eV, or by 0.3 for an early metal's d and 0.7 for a metal's p."}, "notes": ["Our DFT code projects the states on free atoms' orbitals, made orthogonal by Löwdin's method, and our own script averages over energy, so counts and shares are approximate.", "A shell's centre is the mean energy of the middle 80% of its filled states, over all its element's atoms, and its marks are the means around their 10% and 90% points. Its count includes its share of the bonds, so a formally empty shell has one too.", "Energies are from the Fermi level, and states are counted down to −12 eV, or −17 for Y 4d, Ga 4s and Ga 4p. A shell may have gaps between its marks, so its centre is a mean and needn't be a level. Weight in a distant band can pull a mark far out, and the centre too.", "Densities of states are of both spins, and are converged to about 5%, except beside narrow peaks and in dips. Those at the Fermi level are averaged over about 0.1 eV, so beside a steep edge they take in its tail.", "The rest of the states lies in shells that aren't named, such as most elements' outer s, or in no orbital, as between the atoms. Most metals' empty p shells aren't projected on, so their neighbours' counts and shares take in part of that weight.", "The d shell of Y is wide enough to take in part of the neighbours' states, so its weight in the filled states and at the Fermi level can be too high.", "The remaining notes are on the crystal's structure and ground state.", "r²SCAN puts the magnetic metals Cr, Fe and Co too low in energy beside many of their compounds, so one that has been made can seem unstable, most of all where that element is among its competing phases.", "r²SCAN can give a metal moments that are too large, or that the real one lacks, and can choose the wrong order."], "caution": "The crystal's structure or ground state is in some doubt; see the notes after the results.", "values": {"filled_shells": {"Y 4d": {"electrons_per_atom": 2.0, "centre_eV": -1.43, "lower_mark_eV": -3.6, "upper_mark_eV": -0.3}, "Co 3d": {"electrons_per_atom": 7.9, "centre_eV": -1.94, "lower_mark_eV": -2.7, "upper_mark_eV": -1.0}, "Ga 4s": {"electrons_per_atom": 1.2, "centre_eV": -6.17, "lower_mark_eV": -6.7, "upper_mark_eV": -4.0}, "Ga 4p": {"electrons_per_atom": 2.6, "centre_eV": -1.51, "lower_mark_eV": -3.0, "upper_mark_eV": -0.4}}, "states_at_the_fermi_level_per_eV_per_atom": 0.65, "mean_states_per_eV_per_atom_in_ranges_from_the_fermi_level": {"−1.5 to 0 eV": 1.09, "−0.3 to 0 eV": 0.69, "0 to 0.3 eV": 0.77, "0 to 1.5 eV": 1.04}, "shares_at_the_fermi_level_percent": {"Y 4d": 68, "Ga 4p": 9, "Co 3d": 9, "Ga 4s": 1, "the rest": 14}, "states_at_the_fermi_level_per_eV_per_atom_of_its_element": {"Y 4d": 0.66, "Co 3d": 0.33, "Ga 4s": 0.021, "Ga 4p": 0.36}}, "structure": {"cell": {"a": 8.913, "b": 13.146, "c": 6.221, "beta": 120.72}, "sites": [["Y", "8f", 0.1189, 0.1757, 0.0894], ["Y", "8f", 0.211, 0.4347, 0.2997], ["Co", "4e", 0, -0.0009, 0.25], ["Ga", "4e", 0, 0.6321, 0.25]], "relaxed_in": "r²SCAN", "starting_structure": "a calculated one from the Alexandria database"}, "ground_state": {"method": "r²SCAN", "program": "our DFT code", "energy_above_hull_meV_per_atom": 69, "magnetic_order": "antiferromagnetic"}, "notes_on_the_results": {"notes": ["Within 1.5 eV of the Fermi level the density of states, per eV and atom and averaged over about 0.1 eV, is highest (1.51) at −1.25 eV. It stays above half of that from −2.88 to −0.23 eV, which reaches beyond those 1.5 eV. Within 1.5 eV of the Fermi level it is lowest (0.64) at −0.05 eV.", "The remaining notes are on the crystal's structure and ground state.", "In its magnetic order, a distortion strains the crystal by up to 2.4% and shifts atoms by up to 0.08 Å, which is averaged out in the structure that is given."]}, "run_times": {"this_property": ["Our DFT code, r²SCAN single point with density of states (24 atoms, 90 k-points, 495-point k-mesh for the density of states, spin-polarised): 6.1 min on 16 vCPUs (AMD EPYC)."]}}